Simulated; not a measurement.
{"formula": "Fe2Co3Zn", "space_group": "Cmmm", "property": "relaxed structure and formation energy", "method": {"name": "r²SCAN", "program": "dft", "known_error": "On magnetic metals in our tests, it missed measured formation enthalpies by 0.08 eV per atom and volumes by 2% on average. Its competing phases and elements may have used any of our builds. Put on one zero, their energies agreed within 0.13 meV per atom in nine of ten, but about one magnetic run in fifty ended in another state."}, "notes": ["A learned potential took the relaxation's first steps, and DFT finished it. No distortion of lower symmetry was looked for, except any that an order of spins or orbitals brings, so the crystal may be unstable against one.", "The hull is built from a list of measured and predicted phases of these elements, in the same method. Most of those were relaxed by a learned potential and then loosely by DFT, which in a few left the potential's cell as it was.", "In our tests the cohesive energies of 22 transition metals missed by 0.4 eV per atom on average, and a compound carries its elements' errors in proportion.", "The states at the Fermi level are averaged over about 0.1 eV.", "A label such as Co1 counts that element's sites, in the structure's order.", "Our list of phases has no other structure of this formula, so none was compared.", "r²SCAN puts the magnetic metals Cr, Fe and Co too low in energy beside many of their compounds, so one that has been made can seem unstable, most of all where that element is among its competing phases. In our tests, the formation energies of CoSb, Co₂P, Zr₂Co, HfCo₂, FeGe, FeSi and Cr₃Si lay about 0.1 to 0.2 eV per atom above measured ones, but those of Pt's alloys with Cr or Fe (CrPt₃, FePt, FePt₃ and Fe₃Pt) lay about as far below.", "r²SCAN can give a metal moments that are too large, or that the real one lacks, and can choose the wrong order."], "structure": {"cell": {"a": 4.039, "b": 12.027, "c": 2.848}, "sites": [["Fe", "4i", 0, 0.3339, 0], ["Co", "2c", 0.5, 0, 0.5], ["Co", "4j", 0, 0.1707, 0.5], ["Zn", "2a", 0, 0, 0]], "relaxed_in": "r²SCAN", "before_relaxation": {"source": "a calculated one from the Alexandria database", "space_group": "Cmmm", "cell": {"a": 4.016, "b": 12.007, "c": 2.884}, "sites": [["Fe", "4i", 0, 0.3354, 0], ["Co", "2c", 0.5, 0, 0.5], ["Co", "4j", 0, 0.1728, 0.5], ["Zn", "2a", 0, 0, 0]]}}, "values": {"formation_energy_eV_per_atom": -0.112, "energy_above_hull_meV_per_atom": 54, "cohesive_energy_eV_per_atom": 4.28, "band_gap_eV": 0.0, "states_at_fermi_level_per_eV_per_atom": 0.42, "unenhanced_sommerfeld_coefficient_mJ_per_K2_per_mol_of_atoms": 0.99, "density_g_per_cm3": 8.49, "volume_Å3_per_atom": 11.53, "magnetic_order": "ferromagnetic", "kind_of_order_is_decided_in_this_method": true, "net_moment_μB_per_formula_unit": 10.75, "dimensions_of_bonding": 3, "is_polar": false, "nearest_neighbours_Å": {"Fe–Co": 2.42, "Co–Zn": 2.47}, "neighbours": {"Fe": "8 Co (2 at 2.42, 2 at 2.45 and 4 at 2.47 Å), 2 Zn at 2.84 Å and 4 Fe (2 at 2.85 and 2 at 2.86 Å)", "Co1": "4 Fe at 2.45 Å, 4 Zn at 2.47 Å and 6 Co (2 at 2.85 and 4 at 2.88 Å)", "Co2": "6 Fe (2 at 2.42 and 4 at 2.47 Å), 2 Zn at 2.50 Å and 6 Co (2 at 2.78, 2 at 2.85 and 2 at 2.88 Å)", "Zn": "8 Co (4 at 2.47 and 4 at 2.50 Å), 4 Fe at 2.84 Å and 2 Zn at 2.85 Å"}, "lowest_mixture_of_other_formulas": [{"formula": "Fe3Co4", "space_group": "I4/mmm", "share_of_atoms": 0.389, "formation_energy_eV_per_atom": -0.189, "structure_is_from": "Alexandria"}, {"formula": "FeCo", "space_group": "Pm-3m", "share_of_atoms": 0.333, "formation_energy_eV_per_atom": -0.219, "structure_is_from": "the Materials Project"}, {"formula": "Co2Zn3", "space_group": "P4_132", "share_of_atoms": 0.278, "formation_energy_eV_per_atom": -0.069, "structure_is_from": "our own calculations"}], "energy_above_that_mixture_meV_per_atom": 54}, "notes_on_the_results": {"notes": ["The formation energy is relative to ferromagnetic bcc Fe, ferromagnetic fcc Co (lower in r²SCAN than its usual form) and hcp Zn.", "The relaxed crystal is itself among the listed phases, one from Alexandria."]}, "run_times": {"relaxation_and_ground_state": ["The learned potential PET-OMat, first guess at the structure, which DFT may not use (6 atoms): 24 s on 4 vCPUs (AMD EPYC).", "r²SCAN single point, 18 runs: from 8 s (6 atoms, 432 k-points, light settings) to 39 s (6 atoms, 1,152 k-points, spin-polarised) on 4 vCPUs (AMD EPYC), summing to 6.3 min.", "r²SCAN single point, 16 runs (spin-polarised): from 8 s (12 atoms, 216 k-points, light settings) to 25 s (24 atoms, 312 k-points) on 16 vCPUs (AMD EPYC), summing to 3.4 min.", "r²SCAN relaxation, 6 runs (spin-polarised): from 13 s (6 atoms, 560 k-points, 6 steps) to 45 s (12 atoms, 300 k-points, 8 steps) on 16 vCPUs (AMD EPYC), summing to 2.7 min.", "r²SCAN single point with band energies (6 atoms, 1,152 k-points, bands at 472 k-points, spin-polarised): 22 s on 16 vCPUs (AMD EPYC).", "Together these used 2.2 vCPU-hours."]}}